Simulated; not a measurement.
{"formula": "C21H25NO6", "space_group": "P1", "property": "band gap under pressure", "method": {"name": "r²SCAN+rVV10, from cells of slightly less and more volume with the shape and atoms relaxed, at 0 K", "program": "dft", "known_error": "In our tests of r²SCAN on nine mostly stiff crystals without moments, the gap's dE/d ln V was on average 1.0 eV from the measured one and its dE/dP 7 meV per GPa, though a soft crystal's error per GPa can be many times that."}, "notes": ["Its molecules, chains or layers are only weakly bound to one another, so the modulus, and any slope per GPa, is rough.", "The remaining notes are on the crystal's structure and ground state.", "In a crystal of molecules, the gap in r²SCAN+rVV10 was typically 35 to 45% narrower than by G₀W₀ in our tests."], "structure": {"cell": {"a": 5.147, "b": 9.747, "c": 10.581, "alpha": 65.16, "beta": 84.31, "gamma": 80.94}, "sites": [["C", "1a", 0, 0, 0], ["C", "1a", 0.0052, 0.6117, 0.2747], ["C", "1a", 0.0286, 0.8473, 0.11], ["C", "1a", 0.1115, 0.6116, 0.6708], ["C", "1a", 0.1749, 0.2396, 0.2575], ["C", "1a", 0.2268, 0.6642, 0.289], ["C", "1a", 0.2551, 0.9617, 0.4242], ["C", "1a", 0.3783, 0.1055, 0.3351], ["C", "1a", 0.4182, 0.1784, 0.5266], ["C", "1a", 0.4265, 0.4168, 0.6508], ["C", "1a", 0.4551, 0.6628, 0.9381], ["C", "1a", 0.5067, 0.2452, 0.7118], ["C", "1a", 0.5006, 0.7816, 0.8099], ["C", "1a", 0.5831, 0.0756, 0.2331], ["C", "1a", 0.6302, 0.529, 0.9818], ["C", "1a", 0.7174, 0.2074, 0.8172], ["C", "1a", 0.7154, 0.7642, 0.7248], ["C", "1a", 0.7874, 0.037, 0.8983], ["C", "1a", 0.8455, 0.5114, 0.8972], ["C", "1a", 0.878, 0.7298, 0.1582], ["C", "1a", 0.8868, 0.6282, 0.7668], ["H", "1a", 0.0016, 0.2476, 0.323], ["H", "1a", 0.048, 0.6569, 0.5636], ["H", "1a", 0.1154, 0.2239, 0.1687], ["H", "1a", 0.1219, 0.9777, 0.505], ["H", "1a", 0.1439, 0.9339, 0.3575], ["H", "1a", 0.2736, 0.6707, 0.6727], ["H", "1a", 0.2599, 0.3464, 0.2176], ["H", "1a", 0.2834, 0.6738, 1.0028], ["H", "1a", 0.3825, 0.6165, 0.3624], ["H", "1a", 0.334, 0.191, 0.7653], ["H", "1a", 0.4075, 0.866, 0.4718], ["H", "1a", 0.3663, 0.8872, 0.7747], ["H", "1a", 0.4867, 0.0441, 0.1637], ["H", "1a", 0.5988, 0.4371, 0.0826], ["H", "1a", 0.6131, 0.9842, 0.9532], ["H", "1a", 0.641, 0.2589, 0.8897], ["H", "1a", 0.6784, 0.1768, 0.1708], ["H", "1a", 0.7337, 0.9825, 0.2888], ["H", "1a", 0.6979, 0.7295, 0.1145], ["H", "1a", 0.7901, 0.1945, 0.5707], ["H", "1a", 0.7469, 0.8562, 0.6237], ["H", "1a", 0.8597, 0.9816, 0.8278], ["H", "1a", 0.8915, 0.2607, 0.7639], ["H", "1a", 0.9418, 0.503, 0.3415], ["H", "1a", 0.9786, 0.4058, 0.9306], ["O", "1a", 0.1455, 0.0926, 0.9905], ["O", "1a", 0.1799, 0.1946, 0.551], ["O", "1a", 0.2068, 0.4521, 0.7148], ["O", "1a", 0.2432, 0.8066, 0.1908], ["O", "1a", 0.5486, 0.5091, 0.5593], ["O", "1a", 0.5362, 0.1419, 0.424], ["N", "1a", 0.598, 0.1933, 0.6038]], "relaxed_in": "r²SCAN+rVV10", "starting_structure": "a measured one from the Crystallography Open Database"}, "values": {"gap_slope_with_pressure_meV_per_GPa": -133, "gap_slope_with_log_volume_eV": 1.16, "least_direct_gap_slope_with_log_volume_eV": 1.16, "hydrostatic_bulk_modulus_GPa": 8.7}, "ground_state": {"method": "r²SCAN+rVV10", "program": "dft", "energy_above_hull_meV_per_atom": 178, "band_gap_eV": 3.5, "magnetic_order": "none"}, "notes_on_the_results": {"notes": ["With 2% less and more volume (steps of 0.02 in ln V), and the shape and atoms relaxed, the pressure changes by +0.19 and −0.16 GPa, which is a bulk modulus of 8.7 GPa. Each 1% of volume changes a by 0.09%, b by 0.52% and c by 0.31%, and the angles too.", "The r²SCAN+rVV10 gap changes by −23 meV when squeezed and by +23 meV when stretched, so dE/d ln V is 1.16 eV and dE/dP is −133.3 meV per GPa.", "The gap stays direct, so the least direct gap has nearly the same slope.", "The remaining notes are on the crystal's structure and ground state.", "Its volume ends 6% smaller than in the measured structure from which it began. The calculation leaves out thermal and zero-point expansion."]}, "run_times": {"this_property": ["r²SCAN+rVV10 relaxation in a fixed cell, 11 runs (53 atoms, 96 k-points): from 53 s (1 step) to 4.8 min (10 steps) on 16 vCPUs, summing to 24 min.", "r²SCAN+rVV10 single point with band energies, 3 runs (53 atoms, 24 k-points, bands at 49 k-points): 11 to 37 s each on 16 vCPUs, summing to 85 s.", "Together these used 6.7 vCPU-hours."]}}